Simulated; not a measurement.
{"fragment": "SiH3SiH2SiH2", "formula": "Si3H7", "covered_by": "CH2CHCH2*, 6 in the cell, or 5.2 a nm²", "face": "NiSi₂(111)", "about": "Part of a network of reactions for the thermal atomic layer deposition of NiSi2 on itself. The slab was cut from the crystal at rev-vdW-DF2's lattice (a = 5.437 Å), and is 10.9 Å thick, with its lowest 50% of atoms held and Si outermost. In rev-vdW-DF2 it had the lowest surface energy of 18 endings of 9 low-index faces that aren't polar, each in its smallest cell, at chemical potentials midway between those of the film's equilibria with its two neighbouring solids. In rev-vdW-DF2's tests of this slab with Cl, CO and an adatom, a finer k-mesh than the energies' moved an energy of adsorption by up to 0.02 eV (2.5%), a wider cell (where the site was the same) by 0.009 eV (1.1%), and more held layers by 0.01 eV (1.2%), where the percentages are of those energies' mean size.", "method": "Plane-wave PAW DFT in our DFT code. rev-vdW-DF2 made the structures and vibrations, from starts that learned potentials proposed, and r²SCAN+rVV10, optB88-vdW and RPBE are single points on those structures. optB88-vdW is close kin to rev-vdW-DF2, so their agreement shows little. RPBE has no dispersion, so it binds large fragments too weakly, to the slab and to each other. A star marks what is adsorbed. Energies are electronic, with no zero-point energy unless they say so. PET-MAD ran with D3 dispersion. The slab is Ni36Si72, with its lowest 54 atoms held, in a cell of 1.15 nm² by 32.5 Å, with a dipole correction. Its k-mesh is 2×2 shifted for structures and 3×3 shifted for energies, which are extrapolated from a Gaussian smearing of 0.2 eV. Each energy had a search for lower electronic states. rev-vdW-DF2's also tested for a magnet, and the other methods have spin only where it found one. In a bond or a structure the slab's atoms are marked (s) and the layer's (l), and z is from the slab's highest atom under the layer alone. Atoms count as bonded within 1.22 times the sum of their covalent radii plus 0.1 Å, and hollows of different stacking aren't told apart. Wavenumbers are with the slab held still, so by the reduced mass the stretch of a bond to one of its atoms is too low, by up to about half where that atom is much the lighter. The layer is held still too, so the stretch of a heavy atom's bond to one of its light atoms can be several times too low. The layer's copies are spectators, and whatever the equation names is added to them. Every structure has that same count, which stay whole on the slab but are arranged anew, and its energy is taken against the layer alone, as its own search arranged it, which needn't be the lowest way. What is added can squeeze the spectators into the rest of a small cell, which can cost more than on a wide face at this coverage. Only a metal atom that is added, bare or in a complex, may bond to spectators, and not if one of its ligands is their like. Any other bond to one counts as another species, and so as another step. Whether such a layer would form, or last at a process's temperature, isn't tested here.", "the_layer_alone_in_rev-vdW-DF2": {"copies_by_their_bonds": {"C to 1 Si": 4, "C to 1 Si (×3)": 2}, "it_rebuilds_the_face": "It moves atoms of the slab by up to about 0.9 Å."}, "known_errors": ["Against 9 binding energies of H, O and small molecules on Ru, Rh and Ir, derived from measurements, the mean absolute error was 0.33 eV (29% of the mean size) in rev-vdW-DF2, 0.49 (43%) in r²SCAN+rVV10, 0.33 (29%) in optB88-vdW and 0.29 (25%) in RPBE. In rev-vdW-DF2, all of them were too strong. RPBE's error is mostly that of NH₃ and two alkanes, which it binds too weakly or not at all. In rev-vdW-DF2, 7 differences between them of over 0.2 eV (0.61 on average) were 25% off, and 100% had the right sign. So rev-vdW-DF2 missed our pass mark (0.2 eV and 25%, with differences under 50% off and 85% right in sign). Trends between faces are barely tested. No measured case had a halogen, a precursor or a large ligand, or was on Mo or a compound.", "That check is of clean faces. Among spectators only two values were checked, water's binding among O on Ru and CO's barrier to burning among O on Rh (with 0.44 of a layer, against the measured 0.5), and the mean absolute error was 0.18 eV (20% of the mean size) in rev-vdW-DF2, 0.33 (37%) in r²SCAN+rVV10, 0.18 (21%) in optB88-vdW and 0.27 (30%) in RPBE. These are too few for a pass.", "A lower arrangement may exist. A fragment that is no step's reactant has seldom had such a start.", "Of 161 random states and tops on covered faces, a search twice as long from another seed found one lower by over 0.1 eV for 29 (18%), by 1.12 eV at most, and only a higher one for 25. It found one for 1 of the 2 that had none.", "In 14 random cases with no spin in the narrower cells, VASP's r²SCAN+rVV10 gave the saddles' heights over their two ends within 0.008 eV of this program's on average (1.0% of their mean size), and 0.04 eV at worst."], "search": "The learned potential PET-MAD relaxed 121 starts, and then 64 changes to the lowest. Some were set aside, as it bonded to a spectator (18 starts); two spectators came within bonding distance (6 starts); a spectator rose out of contact with the slab (5 starts); one of the slab's atoms left its site (5 starts); a spectator broke up (3 starts). Another learned potential relaxed the lowest again. DFT relaxed 5 of the proposed structures.", "reaction": "3 SiH4(g) → SiH3SiH2SiH2* + 2.5 H2(g)", "its_energy_eV": {"covered": {"r²SCAN+rVV10": 0.0, "optB88-vdW": 0.12, "RPBE": 1.56, "signs": "too near zero to tell"}, "clean": {"rev-vdW-DF2": -0.8, "r²SCAN+rVV10": -0.85, "optB88-vdW": -0.84, "RPBE": 0.06}}, "rise_from_the_clean_face_eV": {"r²SCAN+rVV10": 0.85, "optB88-vdW": 0.96, "RPBE": 1.5, "signs": "agree"}, "in_rev-vdW-DF2": {"bonded": "Si to 1 Si", "bonded_on_the_clean_face": "Si to 1 Si", "bonds_to_the_slab_Å": {"Si1–Si(s)": [2.38]}, "own_bonds_Å": {"Si1–H2": 1.49, "Si1–H3": 1.49, "Si1–Si4": 2.36, "Si4–H5": 1.5, "Si4–H6": 1.5, "Si4–Si7": 2.35, "Si7–H8": 1.5, "Si7–H9": 1.49, "Si7–H10": 1.5}, "bader_charge_e": -0.01, "bader_charges_e": {"Si1": 1.28, "Si4": 1.26, "Si7": 1.92}, "work_function_eV": {"the_layer_alone": 3.99, "with_it": 4.15}, "wavenumbers_cm-1": "39 44 66 86 111 116 182 268 332 399 430 455 485 523 616 630 680 717 847 893 911 918 933 2120 2137 2138 2148 2155 2174 2208", "to_the_nearest_spectators_Å": ["H3–C(l) 2.24", "Si1–H(l) 2.48", "Si1–H(l) 2.56"], "structure_Å": "Si1 0.00 0.00 1.57; H2 1.37 0.56 1.73; H3 -0.88 1.20 1.52; Si4 -0.26 -1.00 3.70; H5 0.15 -2.44 3.72; H6 -1.66 -0.90 4.22; Si7 1.16 0.27 5.07; H8 2.49 0.45 4.41; H9 0.58 1.63 5.29; H10 1.38 -0.37 6.41; Si(s) -0.25 -0.81 -0.66; C(l) -2.35 2.47 2.62; H(l) 0.13 -2.44 1.19; H(l) 2.05 -1.48 1.16"}, "doubts": ["Some of these results are doubtful; see the notes after them."], "notes_on_the_results": {"doubts": ["SiH3SiH2SiH2*, with the layer, moves an atom of the slab by about 1.05 Å, so it doesn't simply lie on the face as that was cut.", "In rev-vdW-DF2 1 of 6 starts of SiH3SiH2SiH2* on the clean face didn't stay as they were. The lowest of those became SiH2SiH2* + SiH3*, 0.05 eV above the given state, which may be short-lived."]}, "run_times": ["a search for a fragment's layers with the learned potential PET-MAD (196 atoms): 9,263 s on 16 vCPUs (AMD EPYC).", "anneals by molecular dynamics, and relaxations with a learned potential, and not DFT (156 atoms): 119 s on one shared H100.", "relaxations with a learned potential, and not DFT, 2 runs (156 to 166 atoms): 1 to 2 s each on one shared H100.", "rev-vdW-DF2 relaxation of a slab in our DFT code, 10 runs (156 to 166 atoms): 159 to 797 s each on 16 vCPUs (AMD EPYC, Intel Xeon).", "rev-vdW-DF2 single point on a slab in our DFT code, with a search for lower electronic states, 4 runs (156 to 166 atoms): 42 to 953 s each on 16 vCPUs (AMD EPYC, Intel Xeon).", "a search for a fragment's poses with the learned potential PET-MAD (118 atoms): 439 s on 16 vCPUs (AMD EPYC).", "a search for a fragment's poses among spectators with the learned potential PET-MAD (166 atoms): 3,101 s on 16 vCPUs (Intel Xeon).", "r²SCAN+rVV10 single point on a slab in our DFT code, with a search for lower electronic states, 2 runs (156 to 166 atoms): 618 to 789 s each on 16 vCPUs (Intel Xeon).", "optB88-vdW single point on a slab in our DFT code, with a search for lower electronic states, 2 runs (156 to 166 atoms): 75 to 112 s each on 16 vCPUs (AMD EPYC, Intel Xeon).", "RPBE single point on a slab in our DFT code, with a search for lower electronic states, 2 runs (156 to 166 atoms): 52 to 71 s each on 16 vCPUs (AMD EPYC).", "rev-vdW-DF2 force constants of an adsorbate by finite differences in our DFT code, 2 runs (166 atoms): 584 to 1,518 s each on 16 vCPUs (AMD EPYC, Intel Xeon)."]}